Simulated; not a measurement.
{"film": "amorphous In–Ga–Zn oxide (In:Ga:Zn = 3:2:1)", "defect": "an oxygen vacancy", "method": "Plane-wave PAW DFT in VASP 6.6.1, with the potentials In_d, Ga_d_GW, Zn, O and H, at 450 eV, in a periodic amorphous cell of about 72 metal atoms, made self-consistent at the one k-point (¼, ¼, ¼). Each run begins with a rough one in PBEsol, which in a charged cell gives a BRMIX warning, as it starts from neutral atoms. Every run is a single point at a structure that r²SCAN relaxed in our DFT code, in a cell that a learned potential had quenched. A defect's structure is a minimum from a search about one site. It needn't be the lowest there, nor its charge the stable one. The cell has one defect for about 100 O, and a uniform background cancels any charge. Its O are matched to the perfect film's by the least movement, which also names any vacant site, and a distance from the defect is from the nearest of that site and its H. r²SCAN and LAK are meta-GGAs, and HSE06 is a screened hybrid. A shift is a core electron's binding energy, as XPS sees it, less its element's mean in the perfect cell. An initial-state shift has no hole, and is that of the depth of r²SCAN's 1s level, for the metals too. A shift with the hole comes from the cost in total energy of taking an electron from one atom's O 1s, In 3d, Ga 2p or Zn 2p shell and out of the cell, while the valence electrons relax, without spin, and the atoms and the other core electrons are held. That cost less the 1s level's depth is set against its mean over eight O, or two atoms of that metal, drawn at random from the perfect cell, and the difference is added to the initial-state shift. A defect's cell is aligned with the perfect one on the levels of the half of the atoms that lie furthest from the defect. The atoms described are any hydroxyl's O, the nearest metal to any H on metal and, where electrons are trapped, the nearby metal or pair of metals whose spheres gain most s electrons in r²SCAN. Beside an H, those must also match the metals that hold the electrons in our DFT code. If that leaves no O or no metal, the most changed one is added, which is that within 4 Å whose 1s level the defect moves most, up or down. In, Ga and Zn count as bonded to O within 2.65, 2.35 and 2.5 Å, and to H within 2.45, 2.2 and 2.25, and H to O within 1.3.", "film's_making": "The film is modelled by 8 cubic, periodic and stoichiometric cells of 174 atoms, with no surface and no hydrogen of their own. A learned potential cooled each from a melt, at 10 K/ps from 1,900 to 700 K, at no pressure. r²SCAN relaxed the cells to zero pressure, though a cube keeps a shear stress of about 1 GPa, and aged them: it put a vacancy (neutral, and +2) or a proton at each O, or a hydride beside each metal atom, relaxed, undid that and relaxed again, and kept any form that was over 0.04 eV lower with no O–O or metal–metal bond. A wider search can still find lower ones. A sputtered or ALD film isn't made so, and its structure may differ.", "known_errors": "An initial-state shift can have the wrong sign beside a defect: in our first 450 or so defects, r²SCAN's hole added 0.4 to 1.0 eV at a hydroxyl, and took 0.3 to 1.0 eV from a metal with trapped electrons, 0.2 ± 0.1 from a hydride's metal and 0.1 ± 0.2 from an O beside a vacancy. Beside a charged defect that was alone, with no free carriers, the shifts would be roughly 0.2 eV higher for each positive charge and lower for each negative one, which can be 100% of them, and that isn't added. The few drawn atoms leave the zero of the shifts with a hole unsure by about 0.04 eV, or 8% of a shift of 0.5 eV. In five defects' cells, a cutoff of 600 eV or four k-points moved r²SCAN's shifts by at most 0.01 eV, or 2% of their mean size. Between gases, such shifts were within about 5% of those of PySCF with all electrons, though each metal had only two or three gases. No larger cell was tried, and no second code has repeated a film.", "lab_check": "Against hydroxyls' measured O 1s shifts in eight crystalline hydroxides and oxyhydroxides, r²SCAN's were 14% (0.16 eV) off on average, mostly too small, which passes our bar of 25%. LAK's and HSE06's were 12% off. In amorphous InGaZnO₄, ZnGa₂O₄ and ZnAl₂O₄, seven separations of O 1s from a metal's line, less the same in that metal's own oxide, were 92% (0.23 eV) off in r²SCAN, which misses that bar, though the sources themselves scatter by 0.1 to 0.3 eV. The shifts of metal–metal bonds in GaSe and InSe had the right sign and were 33% too small, but are too few for a test. No shift at a vacancy or a hydride was checked.", "series": "XPS shifts: oxygen vacancies in amorphous In–Ga–Zn oxide (In:Ga:Zn = 3:2:1)", "cell": {"name": "cell 3, site 121", "atoms_with_no_defect": "In36 Ga24 Zn12 O102", "side_Å": 12.99, "film's_density_g/cm³": 6.15}, "charge": "0", "metals_about_the_vacant_site_in_the_perfect_film": "InGa2", "atoms_within_4_Å_of_the_defect_or_described_below,_by_their_numbers_in_this_cell,_xyz_in_Å": "the vacant site: 0.00 0.00 0.00; Ga 37: -0.93 -0.23 -1.20; In 24: 0.40 -1.84 0.39; Ga 45: -0.81 1.11 1.66; O 133: 0.99 0.68 1.94; O 84: -2.20 -0.14 1.60; O 162: -1.47 -2.15 -0.88; O 154: -0.72 2.61 0.51; O 157: -2.13 1.13 -1.56; O 110: -0.08 -0.21 -2.88; O 141: 1.37 -2.56 -1.46; O 87: -0.37 -1.92 2.67; O 163: 2.28 -1.92 1.51; O 75: 2.32 2.43 -0.41; Ga 46: 2.22 2.13 1.45; Ga 47: 1.33 -1.41 -2.96; Ga 55: -2.07 2.88 -0.80; In 28: 1.35 -0.94 3.34; O 101: 2.84 -0.29 -2.61", "about_this_form": ["In r²SCAN this form's highest filled level lies 0.3 to 0.7 eV under the conduction edge. "], "atoms": [{"line": "O 1s of atom 84", "is": "the most changed O within 4 Å", "neighbours_(and_how_many_O_each_metal_has)": "Ga at 1.88 Å (4 O), Zn at 1.97 Å (4 O), In at 2.05 Å (5 O)", "from_the_defect_Å": 2.72, "in_the_perfect_film": "Ga at 1.94 Å (5 O), Zn at 1.94 Å (4 O), In at 2.03 Å (5 O)", "moved_from_there_Å": 0.05, "initial-state_shift_in_r²SCAN_eV": 0.21, "of_which_the_change_from_the_perfect_film_eV": 0.35, "shift_with_the_hole_eV": {"r²SCAN": 0.05, "LAK": 0.02, "HSE06": 0.04}}, {"line": "Ga 2p of atom 37", "is": "a metal with a share of the trapped electrons", "neighbours": "O at 1.85, 1.89 and 2.02 Å; nearest metal In at 2.63 Å", "from_the_defect_Å": 1.53, "in_the_perfect_film": "O at 1.81, 1.84, 1.86 and 1.90 Å; nearest metal In at 2.95 Å", "moved_from_there_Å": 0.31, "s_electrons_gained_in_r²SCAN": 0.11, "initial-state_shift_in_r²SCAN_eV": 0.1, "of_which_the_change_from_the_perfect_film_eV": 0.22, "shift_with_the_hole_eV": {"r²SCAN": -0.59, "LAK": -0.64, "HSE06": -0.64}}, {"line": "In 3d of atom 24", "is": "a metal with a share of the trapped electrons", "neighbours": "O at 2.13, 2.19, 2.21, 2.28 and 2.41 Å; nearest metal Ga at 2.63 Å", "from_the_defect_Å": 1.92, "in_the_perfect_film": "O at 2.08, 2.08, 2.16, 2.18, 2.27 and 2.35 Å; nearest metal Ga at 2.95 Å", "moved_from_there_Å": 0.15, "s_electrons_gained_in_r²SCAN": 0.07, "initial-state_shift_in_r²SCAN_eV": 0.02, "of_which_the_change_from_the_perfect_film_eV": 0.35, "shift_with_the_hole_eV": {"r²SCAN": -0.58, "LAK": -0.61, "HSE06": -0.67}}], "other_atoms_within_4_Å": {"columns": "the atom (and its neighbours), its distance from the defect in Å, its initial-state shift in r²SCAN, and the change in that from the perfect film, in eV", "rows": ["Ga 45 (4 O, was 5 O) 2.15 0.04 0.35", "O 133 (InGa2, was In2Ga2) 2.29 0.06 0.17", "O 162 (In2Ga2) 2.75 0.14 -0.28", "O 154 (InGa2) 2.76 0.18 0.19", "O 157 (InGa2) 2.87 -0.08 -0.07", "O 110 (Ga2Zn) 2.89 0.00 -0.06", "O 141 (InGa2) 3.25 -0.23 -0.10", "O 87 (In2Zn2) 3.31 -0.06 -0.06", "O 163 (In3Zn) 3.35 0.31 -0.10", "O 75 (In2Ga) 3.39 0.07 0.02", "Ga 46 (5 O) 3.39 0.13 0.03", "Ga 47 (5 O) 3.54 -0.20 -0.09", "Ga 55 (5 O) 3.64 -0.14 -0.03", "In 28 (5 O) 3.72 0.12 0.01", "O 101 (In2Ga) 3.87 -0.49 -0.01"]}, "initial-state_shifts_in_r²SCAN_of_the_cell's_101_O": {"mean_change_from_the_perfect_film_of_the_11_within_4_Å_eV": 0.01, "greatest_eV": {"here": 0.74, "at_the_same_sites_in_the_perfect_film": 0.74}, "number_over_+0.8_eV": {"here": 0, "at_the_same_sites_in_the_perfect_film": 0}}, "mean_seconds_for_one_hole_on_16_vCPUs,_with_the_last_two_starting_from_r²SCAN's_orbitals": {"the start in PBEsol": 258, "r²SCAN": 386, "LAK": 503, "HSE06": 3014}, "run_times": ["r²SCAN ground state, with core levels and field gradients, in VASP, 2 runs (173 to 174 atoms): 845 to 928 s each on 16 vCPUs (AMD EPYC, Intel Xeon).", "single points with a core hole in r²SCAN, then LAK, then HSE06, in VASP, 3 runs (173 atoms): 2,805 to 4,946 s each on 16 vCPUs (AMD EPYC).", "LAK ground state, with core levels and field gradients, in VASP (173 atoms): 721 s on 16 vCPUs (AMD EPYC).", "HSE06 ground state, with core levels and field gradients, in VASP (173 atoms): 3,470 s on 16 vCPUs (AMD EPYC)."]}